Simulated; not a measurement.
{"material": "amorphous Y₅₆Si₄₄ oxynitride with 5% N", "family": "amorphous high-κ oxides", "design": {"base": "Y", "second": "Si", "second_percent": 44, "third": null, "third_percent": 0, "fourth": null, "fourth_percent": 0, "nitrogen": 5}, "nominal_atomic_percent": {"N": 3.13, "O": 59.53, "Si": 16.43, "Y": 20.91}, "method": "One cell of this glass, which learned potentials quenched from the melt and DFT then relaxed. One cell's values scatter about the glass's. Springs kept the hot anions from pairing. So fast a quench leaves more disorder than a real glass has, and the composition may really crystallise or unmix. VASP then calculated the cells in r²SCAN+rVV10 at one k-point, without spin. A cell counts as relaxed if no force is over 0.15 eV/Å. A learned potential proposes how the ions follow a strain or a field, and directions in which it slides are pinned. That can leave one cell's modulus a fifth too high. The moduli are Voigt's averages, an upper bound. Neighbours are counted within 1.32 times the cation's usual distance to its three nearest anions, and their means are over the cations. The mean bond length averages each kind of bond's median. The formation energy is from the elements' crystals and molecules, whose runs had their own cutoff and k-meshes, with no correction. The electrons' responses are plain r²SCAN's. The spectrum is of independent electrons on a finer mesh, with the empty bands raised by HSE06's shift. Tauc's line is fitted where α is 30,000 to 200,000 per cm, and no gap is given where it ends well below the cells' lowest transitions. The index is at 633 nm, from ε∞ in a finite field, with that spectrum's dispersion.", "check_against_measurements": {"summary": "Against measurements on dense films and bulk glasses of oxides and oxynitrides, this method's mean error, and its root-mean-square error in a change, were: density 1% low and 5% (45 cases); Young's modulus 18% low and 21% (29 cases); index 1% high and 3% (34 cases); dielectric constant κ 3% low and 37% (76 cases); Tauc gap 13% low and 23% (31 cases, and 1 with no value). Over amorphous materials of all sorts, they were 1% high and 2% for 50 bond lengths, and 1% high and 13% for 53 coordination numbers. No formation energy or thermal conductivity was compared.", "properties": {"density": {"bar": "met", "least_change_taken_as_resolved": "12%"}, "Young's modulus": {"bar": "missed, with an error in a change of 21% (23% among films), against a bar of 11% and 64% for predicting no change", "least_change_taken_as_resolved": "26%"}, "refractive index": {"bar": "missed, with an error in a change of 4.1% among films, against a bar of 3.5% and 19% for predicting no change", "least_change_taken_as_resolved": "7%"}, "dielectric constant κ": {"bar": "missed, with an error in a change of 37% (45% among films), against a bar of 15% and 90% for predicting no change", "least_change_taken_as_resolved": "57%"}, "Tauc gap": {"bar": "missed, with an error in a change of 23%, against a bar of 9% and 39% for predicting no change", "least_change_taken_as_resolved": "26%"}, "mean bond length": {"bar": "missed, with an error in a change of 2.7% among films, against a bar of 2% and 22% for predicting no change", "least_change_taken_as_resolved": "4%"}, "mean coordination number": {"bar": "missed, with an error in a change of 13% (15% among films), against a bar of 10% and 69% for predicting no change", "least_change_taken_as_resolved": "17%"}}}, "atoms_in_the_cell": {"N": 3, "O": 59, "Si": 16, "Y": 21}, "density_g_per_cm3": 4.171, "youngs_modulus_gpa": 101.3, "mean_coordination": 5.378, "mean_bond_length_angstrom": 2.096, "formation_energy_ev_per_atom": -3.375, "bulk_modulus_gpa": 89.631, "shear_modulus_gpa": 38.616, "failures": [], "structure_from_the_learned_potential": {"cubic_cell_side_angstrom": 10.953, "positions_angstrom": {"N": [[10.701, 7.957, 1.179], [6.359, 3.134, 3.891], [8.662, 6.719, 10.78]], "O": [[7.383, 1.931, 0.422], [3.166, 6.457, 4.264], [0.797, 4.019, 7.991], [5.872, 4.47, 6.515], [4.781, 1.503, 7.896], [7.312, 5.741, 8.854], [3.489, 6.41, 9.577], [5.871, 7.077, 10.615], [2.895, 4.067, 3.12], [3.12, 2.314, 5.581], [4.344, 8.678, 5.108], [9.18, 7.474, 7.474], [1.272, 4.719, 5.488], [8.265, 5.242, 3.85], [6.824, 10.441, 3.513], [9.957, 10.875, 4.285], [5.037, 7.434, 7.421], [3.194, 4.662, 7.213], [0.692, 2.146, 4.357], [6.808, 10.231, 1.009], [6.788, 0.465, 9.022], [4.153, 10.52, 10.21], [2.313, 8.879, 3.251], [9.343, 5.009, 6.203], [1.359, 4.415, 0.585], [5.008, 8.845, 2.289], [0.209, 2.312, 1.313], [1.416, 0.124, 0.969], [4.579, 1.43, 1.435], [6.914, 4.9, 1.62], [9.666, 9.072, 9.682], [8.65, 10.118, 7.446], [1.856, 8.216, 5.651], [0.327, 9.427, 7.165], [9.161, 2.485, 4.681], [2.678, 8.724, 0.119], [6.873, 8.453, 5.72], [9.849, 4.447, 1.896], [0.081, 6.829, 9.668], [10.452, 1.05, 6.49], [1.136, 6.593, 7.408], [1.422, 0.817, 7.988], [2.827, 2.012, 10.089], [9.544, 7.932, 4.066], [2.486, 8.862, 8.258], [1.707, 0.07, 5.459], [9.758, 10.87, 1.538], [10.45, 0.828, 10.191], [5.374, 9.988, 7.213], [2.716, 1.004, 3.175], [0.801, 5.873, 3.09], [8.583, 3.241, 8.22], [7.299, 7.894, 2.352], [9.986, 3.807, 10.303], [5.686, 5.689, 3.733], [5.56, 3.699, 9.813], [6.934, 1.039, 6.347], [7.319, 8.474, 9.061], [3.183, 6.237, 1.747]], "Si": [[8.762, 8.798, 8.285], [5.384, 8.579, 6.357], [2.377, 5.624, 3.027], [1.615, 5.068, 6.983], [0.76, 10.935, 6.765], [6.023, 0.502, 7.588], [10.81, 3.87, 0.757], [7.304, 7.029, 9.876], [6.572, 9.328, 2.329], [10.886, 0.774, 0.819], [6.839, 4.609, 3.26], [2.208, 1.42, 4.617], [10.058, 7.71, 10.627], [2.963, 8.079, 4.506], [10.284, 1.381, 4.846], [1.482, 8.192, 7.202]], "Y": [[4.376, 4.225, 4.961], [7.593, 3.262, 6.172], [10.509, 4.389, 4.261], [5.326, 6.679, 1.796], [8.252, 10.905, 10.59], [7.573, 3.969, 10.563], [2.066, 10.569, 9.815], [6.501, 1.473, 2.42], [8.045, 10.305, 5.359], [0.007, 9.202, 2.95], [4.378, 8.42, 9.429], [3.412, 10.16, 1.703], [5.056, 5.342, 8.414], [2.93, 2.512, 7.927], [2.618, 2.569, 1.403], [8.323, 6.824, 5.448], [1.899, 6.669, 0.002], [5.168, 1.543, 10.24], [10.424, 2.325, 8.591], [9.095, 6.591, 2.11], [9.712, 5.48, 8.363]]}}, "structure_relaxed_by_dft": {"cubic_cell_side_angstrom": 10.955, "positions_angstrom": {"N": [[10.707, 7.988, 1.184], [6.349, 3.137, 3.899], [8.667, 6.747, 10.79]], "O": [[7.385, 1.921, 0.407], [3.164, 6.46, 4.266], [0.781, 4.022, 7.985], [5.877, 4.478, 6.524], [4.777, 1.511, 7.9], [7.32, 5.741, 8.867], [3.489, 6.404, 9.578], [5.869, 7.084, 10.612], [2.892, 4.065, 3.122], [3.118, 2.314, 5.584], [4.34, 8.683, 5.123], [9.18, 7.474, 7.469], [1.271, 4.722, 5.482], [8.265, 5.238, 3.854], [6.825, 10.445, 3.515], [9.957, 10.862, 4.291], [5.044, 7.44, 7.435], [3.19, 4.666, 7.224], [0.696, 2.139, 4.34], [6.824, 10.218, 1.002], [6.784, 0.468, 9.022], [4.141, 10.526, 10.224], [2.328, 8.881, 3.245], [9.34, 4.999, 6.209], [1.364, 4.42, 0.589], [5.011, 8.844, 2.281], [0.217, 2.314, 1.312], [1.405, 0.111, 0.976], [4.596, 1.423, 1.441], [6.915, 4.893, 1.621], [9.69, 9.077, 9.671], [8.66, 10.137, 7.448], [1.84, 8.211, 5.642], [0.317, 9.429, 7.16], [9.158, 2.481, 4.665], [2.683, 8.721, 0.108], [6.878, 8.457, 5.723], [9.85, 4.448, 1.894], [0.087, 6.827, 9.681], [10.464, 1.063, 6.478], [1.13, 6.594, 7.408], [1.421, 0.813, 7.994], [2.823, 2.008, 10.1], [9.56, 7.908, 4.076], [2.483, 8.867, 8.252], [1.713, 0.063, 5.456], [9.738, 10.892, 1.554], [10.457, 0.83, 10.196], [5.374, 9.998, 7.213], [2.724, 1.0, 3.167], [0.796, 5.883, 3.083], [8.569, 3.241, 8.231], [7.306, 7.893, 2.378], [9.993, 3.81, 10.301], [5.69, 5.7, 3.737], [5.553, 3.701, 9.836], [6.934, 1.046, 6.346], [7.334, 8.485, 9.063], [3.192, 6.233, 1.748]], "Si": [[8.777, 8.807, 8.278], [5.388, 8.585, 6.365], [2.374, 5.625, 3.028], [1.611, 5.069, 6.982], [0.762, 10.938, 6.762], [6.018, 0.512, 7.587], [10.816, 3.869, 0.757], [7.31, 7.04, 9.883], [6.576, 9.327, 2.333], [10.881, 0.773, 0.829], [6.836, 4.606, 3.264], [2.212, 1.416, 4.611], [10.068, 7.722, 10.635], [2.964, 8.083, 4.507], [10.285, 1.378, 4.831], [1.474, 8.195, 7.198]], "Y": [[4.379, 4.226, 4.962], [7.599, 3.275, 6.174], [10.508, 4.398, 4.259], [5.33, 6.676, 1.794], [8.256, 10.896, 10.578], [7.579, 3.958, 10.557], [2.048, 10.559, 9.823], [6.532, 1.481, 2.417], [8.037, 10.321, 5.367], [0.022, 9.193, 2.981], [4.371, 8.427, 9.445], [3.422, 10.174, 1.693], [5.064, 5.348, 8.427], [2.926, 2.518, 7.94], [2.629, 2.571, 1.402], [8.318, 6.817, 5.447], [1.905, 6.661, 0.004], [5.167, 1.539, 10.248], [10.411, 2.322, 8.587], [9.105, 6.597, 2.114], [9.718, 5.481, 8.368]]}}, "run_times": ["melt and quench on the learned potential PET-MAD-S 1.6 (with VASP's single points, to correct its pressure), 6 runs (99 to 102 atoms): 3,904 to 12,488 s each on 4 vCPUs (AMD EPYC, Intel Xeon).", "r²SCAN+rVV10 relaxation in VASP, 6 runs (99 to 102 atoms): 410 to 747 s each on 16 vCPUs (AMD EPYC).", "r²SCAN response to a field in VASP, 4 runs (99 to 102 atoms): 1,742 to 2,207 s each on 16 vCPUs (AMD EPYC).", "r²SCAN+rVV10 force constants in VASP, 4 runs (99 to 102 atoms): 668 to 1,056 s each on 16 vCPUs (AMD EPYC).", "r²SCAN+rVV10 elastic constants in VASP, 6 runs (99 to 102 atoms): 824 to 1,158 s each on 16 vCPUs (AMD EPYC, Intel Xeon).", "HSE06 levels in VASP, 4 runs (99 to 102 atoms): 247 to 306 s each on 16 vCPUs (AMD EPYC).", "r²SCAN optical spectrum in VASP, 4 runs (99 to 102 atoms): 865 to 1,136 s each on 16 vCPUs (AMD EPYC)."]}